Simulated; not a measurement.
{"guest": "F", "face": "CsCl-type RuSi(110)", "about": "F on the face and between the atoms under it. That bears on whether it gathers at the face of a growing film of RuSi, or is buried in it. The face was cut from the crystal with a = 2.93 Å, with Ru and Si outermost.", "coverage": "4 F atoms in the cell, or 5.5 on each nm². One goes under the face while the others stay on their sites.", "method": "Plane-wave PAW DFT in VASP 6.6.1, with its usual datasets at 450 eV. rev-vdW-DF2 made the structures, from the proposals of the learned potential PET-MAD. RPBE, BEEF-vdW and r²SCAN+rVV10 are single points on those, with all lengths scaled to each one's own lattice. The face is an ideal one, in a small cell with no other defect, and energies are electronic unless they say otherwise. The slab is Ru36Si36, 10.4 Å thick with its lowest 24 atoms held, in a cell of 0.73 nm² by 23.9 Å. Its k-mesh is 3×3 for structures and 4×4 shifted for energies, which are extrapolated from a Gaussian smearing of 0.2 eV, and have a dipole correction. The slab's runs have no spin, and each state was tested for a magnet from one start in rev-vdW-DF2. Against rev-vdW-DF2's, lengths are +0.6% in RPBE, +0.3% in BEEF-vdW, -0.6% in r²SCAN+rVV10. A depth is measured from the surface that a ball of radius 4 Å traces as it rolls over the film's nuclei. An atom is on the face where that is negative, shallow down to 2.15 Å, and deep from there to 4.3 Å.", "search": "PET-MAD relaxed 64 layers on the lone atom's sites, and DFT 3 of them. The layer is the lowest whose atoms all stay apart and on the face. The atom that goes under is PET-MAD's most weakly bound, among those whose removal moves no other by over 0.9 Å, if there are any. PET-MAD relaxed 480 starts of that atom, on the face and under it, and found 109 minima that leave the other atoms on their sites. DFT relaxed the lowest few of each zone, and also started in up to three shallow holes where PET-MAD has no minimum. A zone's state is the lowest that ended there. Any structure in which whole planes of the film had slid was set aside, even if lower, since these values are for the unfaulted film. PET-MAD then tried 96 bands between near minima, and 48 pushes of the atom. A top is the highest saddle that DFT converged on the lowest route that was found between two states, and was followed down on both sides. A route may begin at any site on the face whose depth is less than −0.8 Å, since moves along the face are taken to be easier. A lower state or route may exist, and a hop this near the face needn't have the bulk's barrier. Last, as a test, each buried state with a film atom over 0.6 Å off its clean site was shaken at random, by about 0.08 Å an atom, and relaxed again. One such shake can miss an unstable state.", "known_errors": ["Our check against measurements, mostly quoted ones, had only lone atoms in pure metals, with no halogen and only two on a lattice site. It added the interstitials' zero-point energies. For the deepest H's energy against the enthalpy of solution in the bulk, in 14 cases (H), rev-vdW-DF2 was off by a mean 0.11 eV (24% of their mean size), and by 21% in the changes between them, which met our mark. The first figure is 42% in RPBE, 52% in BEEF-vdW and 23% in r²SCAN+rVV10. For the face's state against the deepest, beside the enthalpy of segregation, in 15 cases (C, S, Si and H), rev-vdW-DF2 was off by a mean 0.29 eV (23% of their mean size), and by 56% in the changes between them, which missed our mark. The first figure is 25% in RPBE, 25% in BEEF-vdW and 30% in r²SCAN+rVV10. Those on a lattice site were off by 0.70 eV (50%) and 0.75 eV (79%), against measurements that we had marked beforehand as weak.", "For the barriers against measured ones, most of which are of diffusion in the bulk and were set beside the inner hop's, in 15 cases (C, H, N and O), rev-vdW-DF2 was off by a mean 0.24 eV (18% of their mean size), and by 34% in the changes between them, which missed our mark. The first figure is 17% in RPBE, 19% in BEEF-vdW and 19% in r²SCAN+rVV10.", "In random samples, the differences between a case's states and tops moved by a mean 0.01 eV (1% of their mean size) and at most 0.10 eV, in 174 cases, with two more k-points each way in rev-vdW-DF2. Lone atoms' formation energies then moved by a mean 0.01 eV (1% of their mean size) and at most 0.14 eV, in 171 cases. The Bader charges' grid wasn't tested.", "Our DFT code, a second code with its own datasets, differed on the energies between states and tops by a mean 0.02 eV (1% of their mean size) and at most 0.14 eV, in 122 cases, and in r²SCAN+rVV10 by a mean 0.02 eV (1% of their mean size) and at most 0.15 eV, in 122 cases. It didn't repeat the formation energies.", "On lattice sites, a larger slab moved those differences in rev-vdW-DF2 by a mean 0.11 eV (13% of their mean size) and at most 0.53 eV, in 18 cases, and the formation energies by a mean 0.09 eV (5% of their mean size) and at most 0.59 eV, in 20 cases.", "Between the atoms, a larger slab moved those differences in rev-vdW-DF2 by a mean 0.08 eV (4% of their mean size) and at most 0.37 eV, in 9 cases, and the formation energies by a mean 0.05 eV (4% of their mean size) and at most 0.20 eV, in 9 cases.", "With three times the starts, on the same potential, 1 of 119 states and 1 of 15 tops were new or over 0.05 eV lower."], "states": {"on the face": {"mean_formation_energy_eV": {"from": "HF less ½ H2, in the gas", "rev-vdW-DF2": -0.78, "RPBE": -0.59, "BEEF-vdW": -0.78, "r²SCAN+rVV10": -0.85, "range": "0.26 eV, 35% of their mean size", "signs": "agree"}, "in_rev-vdW-DF2": {"depth_Å": -1.64, "height_over_the_clean_face's_outermost_atoms_Å": 2.07, "nearest_neighbours_Å": {"Si": [1.65]}, "nearest_other_guest_Å": 3.28, "bader_charge_e": -0.83, "largest_move_of_a_film_atom_Å": 0.43, "strain_energy_of_the_film_without_its_guests_on_the_structures_mesh_eV": 1.06, "wavenumbers_cm-1": "24 58 595", "it_and_its_neighbours_Å": "F 0.00 0.00 2.07; Si 0.02 -0.13 0.43; F 1.03 -3.11 2.07; F -2.93 -4.14 2.07; F 3.96 1.03 2.07"}}, "shallow": "No minimum was found that leaves the other atoms on their sites. DFT's starts there ended 3 with a further guest on another site, 2 with one of the film's atoms moved by over 1.5 Å and 2 deep. The lowest structure at that depth, with one of the film's atoms moved by over 1.5 Å, lies +3.74 eV from the state on the face, in rev-vdW-DF2 on the structures' mesh.", "deep": {"energy_over_that_on_the_face_eV": {"rev-vdW-DF2": 4.37, "RPBE": 4.58, "BEEF-vdW": 4.6, "r²SCAN+rVV10": 4.68, "range": "0.31 eV, 7% of their mean size", "signs": "agree"}, "in_rev-vdW-DF2": {"depth_Å": 2.96, "height_over_the_clean_face's_outermost_atoms_Å": -2.98, "nearest_neighbours_Å": {"Si": [1.85], "Ru": [2.22, 2.28]}, "nearest_other_guest_Å": 5.13, "bader_charge_e": -0.89, "largest_move_of_a_film_atom_Å": 1.33, "strain_energy_of_the_film_without_its_guests_on_the_structures_mesh_eV": 4.53, "wavenumbers_cm-1": "192 254 348", "it_and_its_neighbours_Å": "F 0.00 0.00 -2.98; Si -0.02 1.32 -4.28; Ru 1.00 -0.13 -1.00; Ru -1.57 -0.95 -4.33; F 3.76 3.24 2.53; F 0.05 1.71 1.86; F 0.97 -1.43 2.37"}}}, "barriers": {"rates": "By transition-state theory for one atom, at kT/h over the highest in free energy of the top and the two states, with no tunnelling or count of equivalent paths. Only that atom vibrates, harmonically and as in rev-vdW-DF2, with modes under 50 cm⁻¹ raised to that. At a top it has the two modes across its own motion.", "°C": [200, 300, 400], "from the face to the deep state": {"route": "PET-MAD's route has 5 saddles, of which DFT tried the highest 2. DFT tried the tops of 3 routes.", "inward": {"barrier_eV": {"rev-vdW-DF2": 4.63, "RPBE": 4.79, "BEEF-vdW": 4.88, "r²SCAN+rVV10": 4.99, "range": "0.36 eV, 7% of their mean size"}, "rev-vdW-DF2_zero_point_change_to_the_top_eV": -0.01, "rev-vdW-DF2_prefactor_at_300_°C_per_s": "5.5e+11", "log10_rate_constant_per_s": {"rev-vdW-DF2": [-37.5, -28.9, -22.9], "RPBE": [-39.2, -30.3, -24.0], "BEEF-vdW": [-40.1, -31.1, -24.7], "r²SCAN+rVV10": [-41.3, -32.0, -25.5], "range": [3.8, 3.1, 2.6]}}, "outward": {"no_single_barrier_or_rate": "In rev-vdW-DF2 on the structures' mesh, the route passes a minimum 0.86 eV under this state, at a depth of 2.2 Å, from which it has to climb 1.12 eV. That minimum would hold the atom, and the top's height wouldn't give the time that this way takes.", "top_over_this_state_eV": {"rev-vdW-DF2": 0.26, "RPBE": 0.21, "BEEF-vdW": 0.27, "r²SCAN+rVV10": 0.31, "range": "0.10 eV, 38% of their mean size"}}, "top_in_rev-vdW-DF2": {"depth_Å": 1.08, "height_over_the_clean_face's_outermost_atoms_Å": -0.99, "nearest_neighbours_Å": {"Si": [1.95], "Ru": [2.23, 2.26]}, "nearest_other_guest_Å": 3.08, "bader_charge_e": -0.83, "largest_move_of_a_film_atom_Å": 2.1, "strain_energy_of_the_film_without_its_guests_on_the_structures_mesh_eV": 4.92, "wavenumbers_cm-1": "269 324", "it_and_its_neighbours_Å": "F 0.00 0.00 -0.99; Si -0.85 -0.21 0.75; Ru 0.52 -2.08 -0.35; Ru -0.78 1.68 -2.29; F 3.66 1.66 2.34; F -0.09 0.38 2.07; F 1.07 -3.53 2.84"}, "minima_on_its_two_sides_in_rev-vdW-DF2": {"outer": {"is": "with a further guest on another site", "depth_Å": -1.15, "eV_against_the_top_on_the_structures_mesh": -4.78}, "inner": {"is": "with one of the film's atoms moved by over 1.5 Å", "depth_Å": 2.21, "eV_against_the_top_on_the_structures_mesh": -1.12}}}}, "doubts": ["Some of these results are doubtful; see the notes after them."], "notes_on_the_results": {"doubts": ["The state on the face isn't the lowest that was found. A structure with a further guest on another site lies 0.13 eV lower, in rev-vdW-DF2 on the structures' mesh, and such structures weren't sought for themselves.", "The deep state has one of the film's atoms 1.4 Å off its site, so its energy includes that rearrangement.", "The deep state isn't the lowest that was found. A structure with one of the film's atoms moved by over 1.5 Å lies 0.86 eV lower, in rev-vdW-DF2 on the structures' mesh, and such structures weren't sought for themselves.", "The top before the deep state may be too high, as another route couldn't be settled in DFT. Its proposed saddle didn't converge.", "The top before the deep state has a minimum on its outer side that lies 0.13 eV under that side's state, so the barrier from there is that much higher."]}, "run_times": ["rev-vdW-DF2 single points on a crystal at several volumes in VASP (2 atoms): 370 s on 16 vCPUs (AMD EPYC).", "RPBE single points on a crystal at several volumes in VASP (2 atoms): 31 s on 16 vCPUs (AMD EPYC).", "BEEF-vdW single points on a crystal at several volumes in VASP (2 atoms): 431 s on 16 vCPUs (AMD EPYC).", "r²SCAN+rVV10 single points on a crystal at several volumes in VASP (2 atoms): 89 s on 16 vCPUs (AMD EPYC).", "a search with the learned potential PET-MAD, 8 runs (72 to 76 atoms): 19 to 6,076 s each on 16 vCPUs (AMD EPYC, Intel Xeon).", "rev-vdW-DF2 relaxation of a slab in VASP, with the learned potential PET-MAD choosing the steps, 23 runs (72 to 76 atoms): 581 to 7,120 s each on 16 vCPUs (AMD EPYC, Intel Xeon).", "rev-vdW-DF2 single point on a slab in VASP, with Bader's charges by critic2, 7 runs (72 to 76 atoms): 518 to 826 s each on 16 vCPUs (AMD EPYC, Intel Xeon).", "RPBE, BEEF-vdW and r²SCAN+rVV10 single points on a slab in VASP, 4 runs (72 to 76 atoms): 2,374 to 4,296 s each on 16 vCPUs (AMD EPYC).", "rev-vdW-DF2 test for spin in VASP (72 atoms): 4,299 s on 16 vCPUs (AMD EPYC).", "rev-vdW-DF2 test for spin, force constants of a guest, and single point without it in VASP, 3 runs (76 atoms): 1,940 to 4,378 s each on 16 vCPUs (AMD EPYC).", "rev-vdW-DF2 search for a saddle in VASP, with the learned potential PET-MAD choosing the steps, 6 runs (76 atoms): 1,521 to 4,860 s each on 16 vCPUs (AMD EPYC, Intel Xeon).", "rev-vdW-DF2 relaxations from a saddle's two sides in VASP, with the learned potential PET-MAD choosing the steps (76 atoms): 4,174 s on 16 vCPUs (AMD EPYC).", "rev-vdW-DF2 relaxation of a molecule, and its single points in four functionals, in VASP, 2 runs (2 atoms): 132 to 278 s each on 16 vCPUs (AMD EPYC, Intel Xeon)."]}